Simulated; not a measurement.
{"formula": "Ge7Si9", "space_group": "Pm", "property": "point defect", "of": {"defect": "Si vacancy", "site": ["Si", "1a", 0.1286, 0, 0.1228]}, "method": {"name": "HSE06 supercell at one k-point, with the atoms held where r²SCAN left them after a search in PBEsol, and corrected for its size", "program": "VASP 6.6.1, with our DFT code for the band gap and the permittivities, and pydefect 0.10.1 for the correction"}, "notes": ["Charges from +2 to −4 were calculated, in a supercell of 96 atoms whose images lie 11.1 Å apart. There, at one mean-value k-point, away from Γ, VASP relaxed 24 defect structures with PBEsol, and then, with r²SCAN, the best at each charge that the defect held. A relaxation stops, often at its first step in the second functional, once it is predicted to gain under 4 meV more in the first or 8 meV in the second, and that gain is counted. One that runs out of steps may have up to 50 meV left. The size correction (after Kumagai and Oba) uses a static permittivity of 13.1. Of three sites it is on the one that is lowest at a charge of 0, by 0.12 and 0.58 eV in PBEsol. Its other charges were started only there, and on another site its levels may differ. Of the 18 sites that Si has, only three were calculated.", "VASP then ran HSE06 on six of the defect's structures and on the perfect cell, with the atoms held. Those are the states that were stable in r²SCAN or might become so, and the hybrid hasn't tested any other charge. The valence-band top is the perfect cell's highest level, moved by r²SCAN's step from its k-point to the true top, and the gap of 1.0 eV is HSE06's by our DFT code.", "Each charge's spin was chosen at a k-point that splits degenerate levels, and in PBEsol unless another came close there, so a higher one may be the true one."], "caution": "Some of these results are doubtful; see the notes after them.", "values": {"host_band_gap_eV": 0.99, "stable_charges": [0, -1, -2], "further_charges_may_be_stable": true, "transition_levels": [{"charges": "0/-1", "above_valence_band_eV": null, "below_conduction_band_eV": null}, {"charges": "-1/-2", "above_valence_band_eV": 0.78, "below_conduction_band_eV": 0.21}]}, "structure": {"cell": {"a": 11.069, "b": 3.915, "c": 15.656, "beta": 90}, "sites": [["Ge", "1a", 0, 0, 0], ["Ge", "1a", 0.0033, 0, 0.4967], ["Ge", "1a", 0.0076, 0, 0.2487], ["Ge", "1a", 0.1261, 0, 0.6267], ["Ge", "1a", 0.1308, 0, 0.8733], ["Ge", "1a", 0.4998, 0, 0.4986], ["Ge", "1a", 0.6266, 0, 0.6267], ["Ge", "1a", 0.6306, 0, 0.3724], ["Ge", "1b", 0.253, 0.5, 0.1226], ["Ge", "1b", 0.2568, 0.5, 0.6262], ["Ge", "1b", 0.3813, 0.5, 0.2502], ["Ge", "1b", 0.3837, 0.5, 0.9964], ["Ge", "1b", 0.7574, 0.5, 0.625], ["Ge", "1b", 0.8768, 0.5, 0.2483], ["Si", "1a", 0.1286, 0, 0.1228], ["Si", "1a", 0.1329, 0, 0.3737], ["Si", "1a", 0.5038, 0, 0.7532], ["Si", "1a", 0.5066, 0, 0.2467], ["Si", "1a", 0.5094, 0, 0.9981], ["Si", "1a", 0.6292, 0, 0.123], ["Si", "1a", 0.6314, 0, 0.8745], ["Si", "1a", 1.0005, 0, 0.7511], ["Si", "1b", 0.2536, 0.5, 0.3751], ["Si", "1b", 0.2565, 0.5, 0.8725], ["Si", "1b", 0.3753, 0.5, 0.4983], ["Si", "1b", 0.3824, 0.5, 0.7516], ["Si", "1b", 0.751, 0.5, 0.1225], ["Si", "1b", 0.7534, 0.5, 0.874], ["Si", "1b", 0.7551, 0.5, 0.3749], ["Si", "1b", 0.8739, 0.5, 0.9989], ["Si", "1b", 0.8781, 0.5, 0.4972], ["Si", "1b", 0.8799, 0.5, 0.7521]], "relaxed_in": "r²SCAN", "starting_structure": "a calculated one from the Open Quantum Materials Database"}, "ground_state": {"method": "r²SCAN", "program": "our DFT code", "energy_above_hull_meV_per_atom": 9, "magnetic_order": "none"}, "notes_on_the_results": {"notes": ["A carrier is widely spread in the hybrid. In so small a cell its exchange with itself and the size correction then make its level too deep, so that isn't settled. In our tests such acceptors came out 0.15 to 0.35 eV deeper than measured.", "A charge of +1 isn't counted, since its last carriers are probably the band's own, which only so small a cell holds near the defect.", "As the Fermi level rises through the gap, the defect's charge seems to go from +1 to 0, then −1, then −2. (+1/0) isn't settled, and came out 0.19 eV above the valence-band top and 0.80 eV below the conduction-band bottom. (0/−1) isn't settled, and came out 0.45 eV above the valence-band top and 0.54 eV below the conduction-band bottom. (−1/−2) lies 0.78 eV above the valence-band top and 0.21 eV below the conduction-band bottom.", "Counting from the valence-band top, the study from r²SCAN's energies, in the same gap, has (0/−1) at 0.05 eV; (−1/−2) at 0.78 eV.", "At a charge of 0, with two unpaired electrons and 52% of the atoms' spin on three Ge, its 4 nearest Ge (at first 2.39 Å away) move by 0.2 to 0.4 Å inwards. At a charge of −1, with one unpaired electron and 45% of the atoms' spin on two Ge, its 4 nearest Ge (at first 2.39 Å away) move about 0.3 Å inwards. At a charge of +1, with one unpaired electron and 45% of the atoms' spin on one Ge, its 4 nearest Ge (at first 2.39 Å away) move by 0.1 to 0.5 Å inwards. At a charge of −2, its 4 nearest Ge (at first 2.39 Å away) move about 0.4 Å inwards.", "At a charge of +1 and 0 a carrier has a wide orbital, which in so small a cell gains up to 0.06 eV too much by exchange with itself, so it may be bound that much less.", "That near the conduction-band bottom, and at so high a charge, (−1/−2) may not lie in the gap at all, given the error of the correction for the cell's size.", "In r²SCAN another spin lay about as low at a charge of −2. The hybrid wasn't run with that spin, so such a charge may be more stable than it seems here.", "The remaining notes are on the crystal's structure and ground state.", "At its size, the gap in r²SCAN is typically 20 to 40% too narrow, by our tests, and can be under half the real one."], "on_the_method": {"known_error": "This sort of defect wasn't checked systematically, but donors' levels deeper than 0.1 eV were 0.3 eV from measured ones on average, and anion vacancies' 0.5 eV."}}, "run_times": {"this_property": ["Our DFT code, r²SCAN single point (32 atoms, 12 k-points): 28 s on 4 vCPUs (Intel Xeon).", "Our DFT code, HSE06 single point with band energies (32 atoms, 18 k-points, bands at 5 k-points): 6.2 min on 32 vCPUs (Intel Xeon).", "Our DFT code, r²SCAN single point with band energies (32 atoms, 36 k-points, bands at 4 k-points): 14 s on 16 vCPUs (Intel Xeon).", "Our DFT code, r²SCAN DFPT Γ-point phonons, permittivity and Born charges with their ground state (32 atoms, 36 k-points, 144-point k-mesh for the field's response in a reduced basis): 2.4 h on 16 vCPUs (Intel Xeon).", "Our DFT code, r²SCAN DFPT permittivity and Born charges with their ground state (32 atoms, 162 k-points, 384-point k-mesh for the density and further k-points of its own for the field's response): 10 min on 32 vCPUs (Intel Xeon).", "pydefect, finite-size charge corrections, 31 runs: 2 to 4 s each on 4 vCPUs (AMD EPYC), summing to 78 s.", "Its runs, timed or not, include those on the perfect crystal, and the semilocal search for the defect's structures."]}}